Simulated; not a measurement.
{"formula": "BaCa3Ir", "space_group": "Pm-3m", "property": "magnetic moments under pressure", "method": {"name": "r²SCAN, from cells of slightly less and more volume with the shape and atoms relaxed, at 0 K", "program": "dft", "known_error": "In our tests of r²SCAN on three strongly magnetic metals, the net moment's fall with pressure was within 12% of the measured one in two of them, but three times too small in YFe₂, and in 29 crystals whose d ln m/d ln V was 1 or more, another meta-GGA found no magnetic order in half, and typically differed by a factor of two in the rest."}, "notes": ["The values leave out spin–orbit coupling.", "The remaining notes are on the crystal's structure and ground state.", "r²SCAN can give a metal moments that are too large, or that the real one lacks, and can choose the wrong order."], "caution": "The crystal's structure or ground state is in some doubt; see the notes after the results.", "structure": {"cell": {"a": 5.688}, "sites": [["Ba", "1a", 0, 0, 0], ["Ca", "3c", 0, 0.5, 0.5], ["Ir", "1b", 0.5, 0.5, 0.5]], "relaxed_in": "r²SCAN", "starting_structure": "a calculated one from the Alexandria database"}, "values": {"log_moment_slope_with_log_volume": 0.37, "hydrostatic_bulk_modulus_GPa": 30.5}, "ground_state": {"method": "r²SCAN", "program": "dft", "energy_above_hull_meV_per_atom": 63, "magnetic_order": "antiferromagnetic"}, "notes_on_the_results": {"notes": ["With 2% less and more volume (steps of 0.02 in ln V), and the shape and atoms relaxed, in the same magnetic order, the pressure changes by +0.63 and −0.59 GPa, which is a bulk modulus of 30.5 GPa.", "The integral of the spin density's size, which is 0.28 μB per atom, changes by −0.77% when squeezed and by +0.71% when stretched, so d ln m/d ln V is 0.37.", "The remaining notes are on the crystal's structure and ground state.", "In its magnetic order, a distortion shifts atoms by up to 0.02 Å, which is averaged out in the structure that is given."]}, "run_times": {"this_property": ["r²SCAN relaxation in a fixed cell, 5 runs (20 atoms, 144 k-points, spin-polarised): from 1.9 min (1 step) to 4.0 min (3 steps) on 16 vCPUs (Intel Xeon), summing to 17 min."]}}